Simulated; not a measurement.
{"material": "amorphous C₆₂B₃₈ at 3.042 g/cm³", "family": "covalent amorphous films", "design": {"base": "B", "second": "C", "second_percent": 62, "third": null, "third_percent": 0, "fourth": null, "fourth_percent": 0, "packing": 100}, "nominal_atomic_percent": {"B": 38.0, "C": 62.0}, "method": "One cell of this glass, which learned potentials quenched from the melt and DFT then relaxed. One cell's values scatter about the glass's. Springs hindered gas molecules from forming while it was hot, and where there is Si they also hinder any O from bonding to C or H. The density is an input. So fast a quench leaves far more dangling bonds than a real film has, and the composition may really crystallise or unmix. VASP then calculated the cells in r²SCAN+rVV10 at one k-point, without spin. A cell counts as relaxed if no force is over 0.15 eV/Å. A learned potential proposes how the ions follow a strain or a field, and directions in which it slides are pinned. That can leave one cell's modulus a fifth too high. The moduli are Voigt's averages, an upper bound. Neighbours are counted within 0.4 Å of the sum of their covalent radii but not across four-membered rings, and their means are over the atoms other than hydrogen. The mean bond length averages each kind of bond's median, and leaves out bonds to hydrogen. The formation energy is from the elements' crystals and molecules, whose runs had their own cutoff and k-meshes, with no correction. The electrons' responses are plain r²SCAN's. The spectrum is of independent electrons on a finer mesh, with the empty bands raised by HSE06's shift. The index is at 633 nm, from ε∞ in a finite field, with that spectrum's dispersion. A defect's absorption can pull a cell's index below √ε∞.", "check_against_measurements": {"summary": "Against measurements on deposited films, at their measured densities, this method's mean error, and its root-mean-square error in a change, were: Young's modulus 15% high and 31% (9 cases, and 4 with no value); index 31% high and 76% (10 cases, and 7 with no value); dielectric constant κ 4% low and 23% (13 cases, and 1 with no value). Over amorphous materials of all sorts, they were 1% high and 2% for 50 bond lengths, and 1% high and 13% for 53 coordination numbers. The index did no better than predicting no change. No formation energy or thermal conductivity was compared.", "properties": {"Young's modulus": {"bar": "missed, with an error in a change of 31%, against a bar of 22% and 143% for predicting no change", "least_change_taken_as_resolved": "37%"}, "dielectric constant κ": {"bar": "missed, with an error in a change of 23%, against a bar of 15% and 40% for predicting no change", "least_change_taken_as_resolved": "27%"}, "mean bond length": {"bar": "missed, with an error in a change of 2.7% among films, against a bar of 2% and 22% for predicting no change", "least_change_taken_as_resolved": "4%"}, "mean coordination number": {"bar": "missed, with an error in a change of 13% (15% among films), against a bar of 10% and 69% for predicting no change", "least_change_taken_as_resolved": "17%"}}, "failed": {"refractive index": "an error in a change of 76%, against a bar of 3.5% and 18% for predicting no change"}}, "atoms_in_the_cell": {"B": 38, "C": 62}, "density_g_per_cm3": 3.042, "youngs_modulus_gpa": 563.556, "mean_coordination": 4.22, "mean_bond_length_angstrom": 1.596, "formation_energy_ev_per_atom": 0.532, "pressure_gpa": 22.544, "bulk_modulus_gpa": 343.998, "shear_modulus_gpa": 229.656, "electronic_dielectric_constant": 12.355, "hse06_gap_between_levels_at_gamma_ev": 1.156, "failures": ["It gave no ions' response. The learned potential, which proposes the ions' moves, kept sliding into other minima."], "structure_from_the_learned_potential": {"cubic_cell_side_angstrom": 8.576, "positions_angstrom": {"B": [[7.323, 8.47, 8.116], [5.249, 7.254, 5.964], [3.426, 8.129, 2.547], [5.46, 4.35, 3.063], [6.584, 2.982, 2.118], [3.075, 3.095, 6.353], [6.972, 0.821, 6.771], [6.753, 3.183, 3.839], [1.655, 2.298, 8.194], [0.138, 0.61, 7.18], [2.467, 6.221, 1.072], [4.663, 7.158, 0.256], [5.123, 3.285, 5.29], [1.674, 0.813, 3.823], [1.346, 7.932, 3.186], [1.369, 3.985, 7.777], [1.013, 4.699, 2.456], [0.604, 6.76, 1.756], [7.239, 7.554, 4.882], [3.236, 0.269, 0.192], [6.972, 6.756, 8.037], [8.369, 1.116, 3.616], [5.178, 4.554, 7.644], [3.022, 2.33, 2.722], [5.529, 0.609, 1.939], [6.994, 2.43, 6.049], [1.435, 5.075, 5.793], [6.63, 4.947, 5.457], [6.493, 2.432, 7.67], [4.627, 2.999, 2.273], [5.49, 7.128, 3.241], [3.254, 0.341, 5.787], [5.927, 8.09, 7.273], [4.395, 4.621, 1.57], [4.862, 0.55, 8.126], [4.876, 5.596, 4.226], [7.392, 7.825, 2.128], [8.344, 7.463, 0.454]], "C": [[6.85, 4.264, 1.252], [4.028, 2.723, 8.357], [7.712, 4.352, 4.478], [0.213, 4.83, 8.33], [3.674, 7.282, 5.819], [6.038, 6.315, 5.017], [5.988, 3.915, 6.491], [7.857, 3.926, 0.325], [6.195, 8.576, 5.725], [3.461, 6.339, 4.683], [3.657, 2.759, 4.995], [0.769, 1.786, 4.826], [0.71, 3.153, 2.707], [3.064, 2.06, 7.565], [0.357, 2.275, 7.363], [1.803, 2.604, 1.766], [5.907, 0.116, 3.382], [0.902, 8.158, 8.211], [1.93, 7.66, 1.78], [3.623, 4.957, 7.739], [6.15, 2.22, 4.798], [4.386, 8.425, 1.119], [0.131, 7.172, 5.336], [0.285, 6.079, 3.086], [3.379, 6.421, 8.252], [2.102, 3.685, 0.687], [8.167, 5.924, 7.549], [1.234, 3.079, 4.143], [0.842, 8.329, 6.015], [3.381, 5.6, 2.336], [1.03, 6.752, 4.147], [2.709, 3.373, 3.902], [3.241, 0.911, 3.375], [5.55, 2.058, 1.482], [6.785, 5.234, 2.403], [5.492, 0.904, 4.611], [1.211, 1.506, 0.945], [7.44, 0.305, 1.0], [8.235, 1.587, 1.097], [2.452, 4.814, 3.319], [3.947, 6.718, 3.242], [7.893, 2.57, 8.44], [1.348, 5.015, 0.897], [3.978, 1.208, 4.657], [0.425, 3.922, 5.167], [7.417, 8.466, 3.578], [5.654, 4.896, 0.523], [3.525, 3.915, 0.42], [8.575, 2.672, 5.969], [5.932, 6.356, 0.602], [1.779, 0.145, 0.707], [3.552, 0.709, 7.295], [1.726, 0.657, 5.368], [2.496, 4.436, 6.812], [8.093, 2.272, 2.518], [0.508, 6.256, 6.483], [5.276, 2.056, 0.003], [2.153, 5.754, 4.499], [7.846, 5.218, 3.356], [1.469, 7.414, 7.053], [6.393, 6.604, 2.022], [2.867, 7.077, 7.039]]}}, "structure_relaxed_by_dft": {"cubic_cell_side_angstrom": 8.576, "positions_angstrom": {"B": [[7.31, 8.482, 8.122], [5.253, 7.2, 5.953], [3.407, 8.332, 2.357], [5.521, 4.275, 3.041], [6.549, 2.998, 2.099], [3.051, 3.095, 6.342], [6.944, 0.821, 6.761], [6.934, 3.053, 3.78], [1.617, 2.262, 8.194], [0.126, 0.636, 7.233], [2.495, 6.256, 1.123], [4.638, 7.13, 0.23], [5.152, 3.254, 5.272], [1.644, 0.832, 3.849], [1.345, 7.974, 3.232], [1.369, 3.969, 7.779], [0.969, 4.686, 2.52], [0.674, 6.65, 1.716], [7.234, 7.531, 4.899], [3.227, 0.281, 0.149], [6.997, 6.747, 8.05], [8.393, 1.034, 3.593], [5.165, 4.59, 7.63], [2.984, 2.377, 2.724], [5.745, 0.572, 1.797], [6.989, 2.425, 6.025], [1.423, 5.087, 5.806], [6.695, 4.87, 5.523], [6.462, 2.491, 7.643], [4.659, 2.952, 2.282], [5.356, 7.29, 3.023], [3.265, 0.386, 5.756], [5.92, 8.023, 7.259], [4.345, 4.585, 1.601], [4.907, 0.554, 8.088], [5.22, 5.548, 4.092], [7.452, 7.74, 2.132], [8.33, 7.457, 0.525]], "C": [[6.826, 4.278, 1.249], [3.982, 2.708, 8.393], [7.727, 4.317, 4.477], [0.23, 4.835, 8.337], [3.65, 7.295, 5.811], [6.077, 6.197, 5.139], [5.971, 3.877, 6.517], [7.85, 3.959, 0.328], [6.221, 8.57, 5.69], [3.277, 6.59, 4.639], [3.672, 2.761, 5.011], [0.818, 1.784, 4.847], [0.705, 3.155, 2.737], [3.045, 2.032, 7.607], [0.334, 2.298, 7.364], [1.786, 2.644, 1.762], [5.906, 0.124, 3.338], [0.861, 8.171, 8.275], [1.968, 7.697, 1.828], [3.615, 4.97, 7.707], [6.173, 2.2, 4.738], [4.424, 8.435, 1.09], [0.112, 7.191, 5.366], [0.277, 6.103, 3.108], [3.348, 6.41, 8.272], [2.07, 3.74, 0.714], [8.178, 5.927, 7.56], [1.252, 3.077, 4.164], [0.816, 8.358, 6.066], [3.374, 5.575, 2.38], [0.98, 6.803, 4.172], [2.735, 3.396, 3.908], [3.257, 0.971, 3.338], [5.539, 2.046, 1.451], [6.769, 5.249, 2.406], [5.493, 0.895, 4.559], [1.186, 1.531, 0.949], [7.38, 0.321, 1.027], [8.209, 1.608, 1.124], [2.402, 4.835, 3.345], [4.046, 6.509, 3.39], [7.863, 2.598, 8.452], [1.278, 5.071, 0.967], [3.997, 1.207, 4.637], [0.447, 3.914, 5.167], [7.416, 8.379, 3.576], [5.639, 4.878, 0.507], [3.501, 3.92, 0.437], [8.57, 2.649, 5.959], [5.902, 6.346, 0.572], [1.789, 0.178, 0.721], [3.569, 0.694, 7.265], [1.735, 0.642, 5.388], [2.495, 4.418, 6.804], [8.079, 2.261, 2.557], [0.519, 6.253, 6.484], [5.265, 2.063, 8.544], [2.107, 5.782, 4.517], [7.872, 5.197, 3.342], [1.434, 7.442, 7.088], [6.365, 6.618, 1.996], [2.828, 7.119, 7.077]]}}, "run_times": ["melt and quenches on learned NEPs in LAMMPS, and an anneal on PET-MAD-S 1.6, 6 runs (100 atoms): 3,734 to 6,099 s each on 4 vCPUs (AMD EPYC, Intel Xeon).", "r²SCAN+rVV10 relaxation in VASP, 6 runs (100 atoms): 345 to 987 s each on 16 vCPUs (AMD EPYC, Intel Xeon).", "r²SCAN response to a field in VASP, 3 runs (100 atoms): 723 to 939 s each on 16 vCPUs (AMD EPYC, Intel Xeon).", "r²SCAN+rVV10 force constants in VASP (100 atoms): 527 s on 16 vCPUs (AMD EPYC).", "r²SCAN+rVV10 elastic constants in VASP, with no result, 2 runs: 282 to 390 s each on 16 vCPUs (AMD EPYC, Intel Xeon).", "HSE06 levels in VASP, 4 runs (100 atoms): 35 to 70 s each on 16 vCPUs (AMD EPYC, Intel Xeon).", "r²SCAN optical spectrum in VASP, 4 runs (100 atoms): 199 to 235 s each on 16 vCPUs (AMD EPYC).", "r²SCAN response to a field in VASP, with no result: 45 s on 16 vCPUs (AMD EPYC).", "r²SCAN+rVV10 elastic constants in VASP, 4 runs (100 atoms): 524 to 1,132 s each on 16 vCPUs (AMD EPYC, Intel Xeon).", "r²SCAN+rVV10 force constants in VASP, with no result, 2 runs: 260 to 300 s each on 16 vCPUs (AMD EPYC)."]}